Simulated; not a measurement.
{"formula": "Rb6Hg3F14", "space_group": "P3", "property": "magnetic ground state among collinear orders", "method": {"name": "r²SCAN", "program": "dft", "known_error": "On insulators without a U in our tests, it told rightly whether a magnet has a net moment or is an antiferromagnet in 124 of 135, missed measured ordered moments by 0.4 μB on average, and gave an order to 9 of 22 that really have none. Its competing phases and elements may have used any of our builds. Put on one zero, their energies agreed within 0.13 meV per atom in nine of ten, but about one magnetic run in fifty ended in another state."}, "notes": ["The moments are spins alone, and a site's is that within a sphere whose radius is about 0.4 of its atom's shortest bond.", "A label such as Hg3 counts that element's sites, in the structure's order.", "The values with spin–orbit coupling rest on a further run, with no atom moved and the spins started along c. All the others leave it out."], "caution": "Some of these results are doubtful; see the notes after them.", "values": {"magnetic_order": "ferromagnetic", "kind_of_order_is_decided_in_this_method": false, "net_moment_μB_per_formula_unit": 2.0, "magnetisation_T": 0.046, "site_moments_μB": {"Hg3": 0.57, "F5": 0.23, "F6": 0.24}, "with_spin_orbit": {"sizes_of_spin_moments_μB": {"Hg": {"from": 0.0, "to": 0.57}, "F": {"from": 0.0, "to": 0.23}}, "net_spin_moment_μB_per_formula_unit": 1.96}, "without_it_on_the_same_k_points": {"sizes_of_spin_moments_μB": {"Hg": {"from": 0.0, "to": 0.57}, "F": {"from": 0.0, "to": 0.24}}, "net_spin_moment_μB_per_formula_unit": 2.0}}, "structure": {"cell": {"a": 9.715, "c": 6.243}, "sites": [["Rb", "3d", 0.0408, 0.4597, 0], ["Rb", "3d", 0.2705, 0.223, 0.4697], ["Hg", "1a", 0, 0, 0.0067], ["Hg", "1b", "1/3", "2/3", 0.5479], ["Hg", "1c", "2/3", "1/3", 0.6478], ["F", "1a", 0, 0, 0.6699], ["F", "1b", "1/3", "2/3", 0.2088], ["F", "3d", 0.0396, 0.2078, 0.1986], ["F", "3d", 0.1841, 0.7351, 0.7343], ["F", "3d", 0.4681, 0.2651, 0.8413], ["F", "3d", 0.5297, 0.1336, 0.4588]], "relaxed_in": "r²SCAN", "starting_structure": "a calculated one from the Alexandria database"}, "ground_state": {"method": "r²SCAN", "program": "dft", "energy_above_hull_meV_per_atom": 62}, "notes_on_the_results": {"notes": ["The lowest orders that were compared lie within 1 meV per magnetic atom of each other, so in this method the crystal would order only below about 10 K, if at all, unless other pairs of spins couple more strongly.", "The magnetic order is undecided, since the lowest states are too close to rank with confidence. One of them has opposed spins and no net moment, and the values are for another.", "This is the lowest state found from five collinear starts. With the full k-points, and relaxed only where that promised a gain, the best other state, in which the share of Hg3–Hg3 pairs that are opposed is all at 6.24 Å and none at 9.72 Å, lies within 0.1 meV per magnetic atom of it. The atoms that count as magnetic here are 1/3 of the Hg.", "At its size, the gap in r²SCAN is typically 20 to 40% too narrow, by our tests, and can be under half the real one."]}}